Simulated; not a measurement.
{"reaction": "SnMe3(OEt) → SnMe3(OH) + C2H4", "what": "Loss of an alkene from OEt in ethoxotrimethyltin, in the gas", "ligands": {"Me": "methyl", "OEt": "ethoxo", "OH": "hydroxo"}, "about": "Each species is calculated as one uncharged molecule in vacuum, in its lowest form found, whatever its form in a real solid, liquid or vapour. Molecules are chosen to fill series, and some have never been made.", "series": ["Loss of an alkene from OEt in MMe3(OEt), in the gas", "Loss of an alkene from X in SnMe3X, in the gas", "Loss of an alkene from OEt in Sn(OEt)Z3, in the gas"], "method": {"program": "The DFT code, in Gaussian basis sets, with all electrons and scalar relativity (X2C).", "structures": "Shapes, conformers and spins were searched with the learned potential OrbMol-v2. The lowest few of each spin were then relaxed in PBE0-D3(BJ), which also gave the harmonic vibrations. That used x2c-TZVPPall on C and H, and the energies' basis on other atoms.", "energies": "Single points on those structures, each with a search for lower electronic states, in x2c-TZVPPall (quadruple zeta from K on) with added diffuse functions, and with no counterpoise correction. Open shells are unrestricted, and so is a singlet where that lowers it. Each species has the spin that is lowest in ωB97M-V, which is the main method. ωB97M(2) is a double hybrid.", "CCSD(T)": "On restricted Hartree–Fock orbitals, in x2c-TZVPPall, plus MP2's change on going to x2c-QZVPPall with added diffuse functions. Hf to Hg instead have cc-pwCVTZ-PP and cc-pwCVQZ-PP, with core potentials. The valence is correlated, with any shells just under it, and the rest is frozen. It isn't extrapolated to a complete basis.", "thermal_terms": "An ideal gas at 1 bar, of rigid rotors with PBE0-D3(BJ)'s unscaled harmonic vibrations. The entropy of modes under about 100 cm⁻¹ is damped by Grimme's formula. Only one conformer counts, so entropies and free energies of floppy molecules are rough. All the methods share these terms, and the spin–orbit shift.", "charges_and_bond_orders": "Intrinsic charges and spin populations come from the DFT code's own form of intrinsic atomic orbitals, and bond orders are Wiberg–Mayer indices in similar orbitals.", "spin_orbit_coupling": "Its shift is that of self-consistent two-component PBE0, in a triple-zeta basis with spin–orbit core potentials on heavy atoms. A light degenerate radical has its first-order lowering instead, and a free F, Cl or Br atom has its hydride's shift plus that lowering (an atom's from the DFT code's built-in PBE atom)."}, "check_against_measurements": "This kind of step is unchecked, as the check had no such case. On 16 measured enthalpies of reductive elimination (of H2, CH4, SiH4 or a halogen, mostly from groups 13 and 14), ωB97M-V is off by a mean of 11 kJ/mol (3.7%), and passes the marks that were set beforehand.", "check_of_the_search": "Of 139 random reactions that were searched again, with 2.5 times the effort and other random starts, 0 of 263 species and 2 of 32 saddles came out over 4 kJ/mol lower. The largest fall in a barrier was 41 kJ/mol (13%). The reaction enthalpies moved by a mean of 0.1 kJ/mol (0.04%). That leaves out 1 whose repeat hadn't ended.", "products_less_reactants": {"enthalpy_at_298_K_kJ_per_mol": {"ωB97M-V": 54.7, "PBE0-D3(BJ)": 67.4, "r²SCAN-D4": 61.1, "ωB97M(2)": 56.3, "CCSD(T)": 51.1}, "agreement": "The 5 values agree on its sign. They span 16 kJ/mol, or 30% of ωB97M-V's.", "its_parts_kJ_per_mol": {"ωB97M-V electronic energy": 66.3, "spin–orbit shift": 0.0, "PBE0-D3(BJ) zero-point energy": -14.8, "heating to 298 K": 3.2}, "PBE0-D3(BJ)_entropy_at_298_K_J_per_mol_K": 162, "ωB97M-V_Gibbs_energy_at_1_bar_kJ_per_mol": {"298 K": 6, "500 K": -29, "700 K": -64}, "D3(BJ)_dispersion's_part_of_PBE0's_value_kJ_per_mol": 8.6}, "barrier": {"path": "One step, in the reactant's spin, in which a hydrogen moves from the alkyl group's second carbon to the ligand's donor atom, whose bond to that group breaks. No other mechanism was searched, and one may be faster.", "search": "It's the lowest found in 24 tries with the learned potential OrbMol-v2, refined in PBE0-D3(BJ). It was followed downhill to both sides in PBE0-D3(BJ) too.", "check_against_measurements": "This kind of step is unchecked, as the check had no such case. A check on 9 measured activation energies (of β-hydride elimination from alkyls of B, Al and Ga, and of the decay of SiH4, Si2H6 and GeH4) missed its marks, as only 5 gave a saddle in PBE0. With ωB97M-V added for such saddles, 9 of the same cases give one, and ωB97M-V is off by a mean of 10 kJ/mol (6.3%), and most on Si2H6, whose saddle lies under its products. Its changes between like molecules are 83% off, and too few are clear for a verdict.", "from_the_separate_reactants_to_the_saddle_without_tunnelling": {"enthalpy_at_298_K_kJ_per_mol": {"ωB97M-V": 254.2, "PBE0-D3(BJ)": 248.6, "r²SCAN-D4": 240.6, "ωB97M(2)": 256.2, "CCSD(T)": 256.9}, "agreement": "The 5 values agree on its sign. They span 16 kJ/mol, or 6% of ωB97M-V's.", "its_parts_kJ_per_mol": {"ωB97M-V electronic energy": 273.6, "spin–orbit shift": 0.0, "PBE0-D3(BJ) zero-point energy": -19.2, "heating to 298 K": -0.1}, "PBE0-D3(BJ)_entropy_at_298_K_J_per_mol_K": 5, "ωB97M-V_Gibbs_energy_at_1_bar_kJ_per_mol": {"298 K": 253, "500 K": 251, "700 K": 249}, "D3(BJ)_dispersion's_part_of_PBE0's_value_kJ_per_mol": -1.1}, "saddle_in_PBE0-D3(BJ)": {"imaginary_wavenumber_cm⁻¹": 1432, "breaking": [{"bond": "C–H", "length_Å": 1.592, "order": 0.32}, {"bond": "O–C", "length_Å": 1.652, "order": 0.65}], "forming": [{"bond": "O–H", "length_Å": 1.124, "order": 0.5}], "moving_hydrogen's_intrinsic_charge_e": 0.34, "centre's_intrinsic_charge_e": 1.33, "atoms_Å": "Sn 0.000 0.000 0.000; C -2.041 -0.584 -0.236; H -2.267 -1.444 0.397; H -2.230 -0.848 -1.275; H -2.695 0.241 0.045; C 0.439 0.742 1.957; H -0.328 1.446 2.275; H 1.403 1.249 1.947; H 0.479 -0.080 2.673; C 1.413 -1.434 -0.706; H 1.350 -2.350 -0.118; H 1.209 -1.668 -1.750; H 2.421 -1.028 -0.623; C 1.040 3.779 -1.300; C -0.212 3.154 -0.978; O 0.250 1.590 -1.246; H 1.176 2.199 -1.436; H 1.105 4.321 -2.236; H 1.616 4.200 -0.483; H -0.539 3.149 0.061; H -1.043 3.256 -1.670"}}, "rates": {"method": "Transition-state theory for this one path, with no tunnelling or recrossing. It's capped where the step or its reverse would outrun the collisions of hard spheres 5 Å across. It's the forward rate alone, in the high-pressure limit, so a small molecule at a reactor's pressure can be far slower, and a surface far faster. The rates aren't checked against measurements, and an error of 10 kJ/mol changes one 8-fold at 300 °C. The methods share their entropies, whose error can be tenfold too, and isn't in the spread.", "200 °C": {"log10_of_the_rate_per_s": {"ωB97M-V": -14.8, "PBE0-D3(BJ)": -14.1, "r²SCAN-D4": -13.2, "ωB97M(2)": -15.0, "CCSD(T)": -15.0}, "spread_across_methods_in_powers_of_ten": 1.8, "in_ωB97M-V": {"set_by": "the saddle", "ΔH_kJ_per_mol": 255, "log10_of_the_prefactor_of_exp(−ΔH/RT)_per_s": 13.4}}, "300 °C": {"log10_of_the_rate_per_s": {"ωB97M-V": -9.7, "PBE0-D3(BJ)": -9.2, "r²SCAN-D4": -8.5, "ωB97M(2)": -9.9, "CCSD(T)": -10.0}, "spread_across_methods_in_powers_of_ten": 1.5, "in_ωB97M-V": {"set_by": "the saddle", "ΔH_kJ_per_mol": 255, "log10_of_the_prefactor_of_exp(−ΔH/RT)_per_s": 13.5}}, "400 °C": {"log10_of_the_rate_per_s": {"ωB97M-V": -6.2, "PBE0-D3(BJ)": -5.8, "r²SCAN-D4": -5.1, "ωB97M(2)": -6.4, "CCSD(T)": -6.4}, "spread_across_methods_in_powers_of_ten": 1.3, "in_ωB97M-V": {"set_by": "the saddle", "ΔH_kJ_per_mol": 256, "log10_of_the_prefactor_of_exp(−ΔH/RT)_per_s": 13.6}}}, "species": [{"species": "SnMe3(OEt)", "name": "ethoxotrimethyltin", "formula": "C5H14OSn", "spin": "singlet", "starts_relaxed": {"by the learned potential": 32, "by DFT, until clearly higher": 3}, "in_PBE0-D3(BJ)": {"bonds_to_the_centre": [{"ligand": "Me", "count": 3, "distances_Å": {"Sn–C": 2.142}, "bond_order": 0.85, "relaxed_force_constant_N_per_m": 213, "ligand's_intrinsic_charge_e": -0.29}, {"ligand": "OEt", "count": 1, "distances_Å": {"Sn–O": 1.985}, "bond_order": 0.69, "relaxed_force_constant_N_per_m": 294, "ligand's_intrinsic_charge_e": -0.52}], "angles_degrees": {"C–Sn–C": [112, 114], "C–Sn–O": [102, 107]}, "centre's_charge_e": {"intrinsic": 1.38, "Bader": 1.81}, "dipole_moment_D": 1.96, "highest_filled_level_eV": -6.96, "orbital_gap_eV": 6.52, "zero_point_energy_kJ_per_mol": 465.6, "entropy_at_298_K_J_per_mol_K": 475, "strongest_harmonic_infrared_bands_[cm⁻¹,km/mol]": [[621, 57], [780, 178], [1106, 62], [1146, 160], [2950, 67]], "atoms_Å": "Sn 0.000 0.000 0.000; C -1.917 -0.956 0.014; H -1.916 -1.802 0.701; H -2.157 -1.313 -0.987; H -2.686 -0.251 0.331; C 0.444 0.943 1.871; H -0.379 1.593 2.168; H 1.350 1.540 1.775; H 0.595 0.194 2.649; C 1.576 -1.218 -0.761; H 1.748 -2.079 -0.115; H 1.312 -1.569 -1.758; H 2.491 -0.632 -0.824; C -0.908 3.444 -2.366; C -1.049 2.467 -1.221; O -0.096 1.447 -1.356; H -1.054 2.934 -3.319; H -1.643 4.249 -2.285; H 0.091 3.884 -2.366; H -0.926 3.005 -0.268; H -2.072 2.057 -1.219"}}, {"species": "SnMe3(OH)", "name": "hydroxotrimethyltin", "formula": "C3H10OSn", "spin": "singlet", "starts_relaxed": {"by the learned potential": 24, "by DFT, until clearly higher": 2}, "in_PBE0-D3(BJ)": {"bonds_to_the_centre": [{"ligand": "Me", "count": 3, "distances_Å": {"Sn–C": 2.142}, "bond_order": 0.85, "relaxed_force_constant_N_per_m": 213, "ligand's_intrinsic_charge_e": -0.3}, {"ligand": "OH", "count": 1, "distances_Å": {"Sn–O": 1.987}, "bond_order": 0.72, "relaxed_force_constant_N_per_m": 298, "ligand's_intrinsic_charge_e": -0.52}], "angles_degrees": {"C–Sn–C": [112, 114], "C–Sn–O": [102, 107, 108]}, "centre's_charge_e": {"intrinsic": 1.39, "Bader": 1.81}, "dipole_moment_D": 2.14, "highest_filled_level_eV": -7.49, "orbital_gap_eV": 6.99, "zero_point_energy_kJ_per_mol": 316.7, "entropy_at_298_K_J_per_mol_K": 418, "strongest_harmonic_infrared_bands_[cm⁻¹,km/mol]": [[102, 65], [595, 95], [782, 132], [829, 84], [3923, 39]], "atoms_Å": "Sn 0.000 0.000 0.000; C 0.717 -0.331 1.992; H 0.211 -1.185 2.442; H 1.789 -0.528 1.978; H 0.528 0.553 2.600; C 0.579 -1.572 -1.336; H 0.101 -2.511 -1.054; H 1.660 -1.709 -1.306; H 0.283 -1.315 -2.352; C -2.074 0.482 -0.095; H -2.684 -0.359 0.235; H -2.342 0.734 -1.120; H -2.278 1.341 0.543; O 0.830 1.681 -0.659; H 1.787 1.656 -0.694"}}, {"species": "C2H4", "name": "ethylene", "formula": "C2H4", "smiles": "C=C", "spin": "singlet"}], "run_times": ["search over shapes, conformers and spins, with the learned potential OrbMol-v2, 3 runs (6 to 21 atoms): 14 to 119 s each on 4 vCPUs (AMD EPYC).", "PBE0-D3(BJ) relaxations and vibrations, in the DFT code, 2 runs (15 to 21 atoms): 112 to 245 s each on 8 vCPUs (AMD EPYC).", "single points in four functionals, with PBE0's charges and bond orders, in the DFT code, 3 runs (15 to 21 atoms): 111 to 121 s each on 8 vCPUs (AMD EPYC).", "PBE0-D3(BJ) relaxations and vibrations, in the DFT code (6 atoms): 10 s on 4 vCPUs (AMD EPYC).", "single points in four functionals, with PBE0's charges and bond orders, in the DFT code (6 atoms): 17 s on 4 vCPUs (AMD EPYC).", "PBE0 single points without and with spin–orbit coupling, in the DFT code, 2 runs (21 atoms): 12 to 14 s each on 8 vCPUs (AMD EPYC).", "CCSD(T) in a triple-zeta basis, and MP2 in a quadruple-zeta one, in the DFT code, 2 runs (21 atoms): 221 to 280 s each on 32 vCPUs (AMD EPYC, Intel Xeon).", "PBE0 single points without and with spin–orbit coupling, in the DFT code, 2 runs (6 to 15 atoms): 3 to 13 s each on 4 vCPUs (AMD EPYC).", "CCSD(T) in a triple-zeta basis, and MP2 in a quadruple-zeta one, in the DFT code (15 atoms): 66 s on 16 vCPUs (AMD EPYC).", "CCSD(T) in a triple-zeta basis, and MP2 in a quadruple-zeta one, in the DFT code (6 atoms): 5 s on 4 vCPUs (AMD EPYC).", "search for the saddle point, with the learned potential OrbMol-v2 (21 atoms): 427 s on 4 vCPUs (AMD EPYC).", "PBE0-D3(BJ) saddle search and vibrations, in the DFT code (21 atoms): 434 s on 8 vCPUs (AMD EPYC)."]}